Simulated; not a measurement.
{"material": "BiScO₃/Sr₀.₅Pb₀.₅SnO₃ on BiScO₃(001)", "family": "junctions of perovskite oxides", "design": {"substrate": "BiScO3", "face": "001", "first": "BiScO3", "second": "Sr0.5Pb0.5SnO3"}, "junction": "BiScO₃/Sr₀.₅Pb₀.₅SnO₃ on BiScO₃(001)", "structure": "perovskite", "substrate": "BiScO₃", "face": "(001)", "method": {"program": "dft", "version": "0.2.0 for most permittivities and relaxations of superlattices", "settings": "PAW at 520 eV. Each layer is relaxed in r²SCAN as a strained bulk crystal. Its band edges are those of a dielectric-dependent hybrid, which is PBE0 with its share of exact exchange set once to the inverse of the layer's electronic permittivity in r²SCAN. r²SCAN adds the shifts from a finer k-mesh and from spin–orbit coupling. The potentials at the atoms of an r²SCAN superlattice line up the two layers, whose middles are held while the interfaces relax, and the barriers are the mean of its two interfaces'."}, "check_against_measurements": {"summary": "The barrier for holes was compared with five measured junctions (Schafranek et al., 2011; Treske et al., 2015; Baniecki et al., 2017; Kim et al., 2019; Hoffmann et al., 2026), which are too few for a verdict. Two of the five are photoemission values that their authors think 0.3 and 0.4 eV too small, and two more junctions were left out since laboratories disagree. Its mean error was 0.58 eV in a value, more than the measured values' mean size of 0.34 eV, and 0.43 eV in a change between two junctions, which beats predicting no change (0.73 eV) only through one of the five. Two barriers calculated as 1.1 eV were measured as 0.16 and 0.30 eV, and one calculated as −0.54 eV as 0.15 eV. HSE06, which hadn't been chosen beforehand, did better on the same five, with 0.37 eV in a value and 0.16 eV in a change. The barrier for electrons did worse than predicting no change, with a mean error of 1.2 eV on six junctions, whose values were derived from valence offsets and gaps, or from tunnelling fits that their authors call underestimates (Kim et al., 2017 and 2019; Cho et al., 2021). Alloys and the gaps are unchecked.", "properties": {"barrier for holes": {"bar": "missed, with too few cases, an error in a change of 0.43 eV, against a bar of 0.35 and 0.73 for predicting no change, and an error in a value of 0.58 eV, against a bar of 0.17", "least_change_taken_as_resolved": "0.75 eV"}}, "failed": {"barrier for electrons": "an error in a change of 0.83 eV, against a bar of 0.13 and 0.27 for predicting no change"}}, "warnings": "An alloy is one small ordered cell, the interfaces are undoped, and the atoms don't vibrate. Whether a layer could be grown, or would relax its strain, separate or take another structure, is untested. Each bulk layer keeps a centre of inversion, so a ferroelectric is calculated unpolarised. The superlattice's free planes can polarise. In five junctions with a titanate, barring their moves in the plane changed the r²SCAN line-up by up to 0.05 eV. Relaxed in the DFT code's r²SCAN, eleven alloys' lattice constants lay from 0.1% below to 0.8% above the interpolated ones, so an alloy's strains can be out by that much. Two B cations in equal amounts are in rock-salt order, whose gap may be far from a random alloy's. The layers share an AO plane at one interface and a BO₂ plane at the other, and the barriers are the mean of the two. Those planes leave no charge even where the cations' valences differ, so any electron gas is left out.", "definitions": "The barrier for electrons is the second layer's conduction edge less the first's, and that for holes is the first's valence edge less the second's. Of the four methods, the last is the result, and the only one that the check against measurements speaks of. The substrate only sets the lattice in the plane. Strain is positive under tension, against a lattice that in an alloy is interpolated linearly between calculated ones.", "barriers_from_the_first_layer_into_the_second_eV": {"r²SCAN": {"electrons": -0.961, "holes": 0.005}, "HSE06": {"electrons": -1.033, "holes": 0.095}, "dielectric-dependent hybrid": {"electrons": -0.91, "holes": 0.275}, "that hybrid with spin–orbit coupling": {"electrons": -0.397, "holes": 0.237}}, "calculated_alignment": "staggered (type II)", "layers": [{"material": "BiScO₃", "is_an_ordered_model_of_an_alloy": false, "strains_along_the_cell_vectors_in_the_plane_percent": [0.0, 0.0], "principal_strains_in_the_plane_percent": [0.0, 0.0], "strain_along_the_growth_percent": -0.16, "mean_bonds_A": {"Sc–O": 2.121}, "mean_B_O_B_angles_degrees": {"in the plane": 143.6, "across the plane": 142.8}, "electronic_permittivity_r2scan": 6.05, "share_of_exact_exchange": 0.165, "orbitals_of_the_edges_r2scan": {"valence": {"O 2p": 0.789, "Sc 4s": 0.006, "Sc 3d": 0.02, "Bi 6s": 0.156, "Bi 6p": 0.023}, "conduction": {"O 2s": 0.134, "O 2p": 0.118, "Sc 3s": 0.005, "Sc 4s": 0.014, "Sc 3d": 0.204, "Bi 6p": 0.523}}, "gap_eV": {"r²SCAN": 3.247, "HSE06": 3.88, "dielectric-dependent hybrid": 3.983, "that hybrid with spin–orbit coupling": 3.488}, "structure_before_relaxing_A": {"symbols": ["O", "O", "O", "O", "O", "O", "O", "O", "O", "O", "O", "O", "Sc", "Sc", "Sc", "Sc", "Bi", "Bi", "Bi", "Bi"], "cell": [[5.697, 0.0, 0.0], [0.0, 5.697, 0.0], [0.0, 0.0, 8.057]], "positions": [[1.281825, 1.566675, -0.201419], [4.130325, 1.281825, 0.201419], [1.566675, 4.415175, -0.201419], [4.415175, 4.130325, 0.201419], [0.284858, 0.0, 2.01425], [2.563642, 2.8485, 2.01425], [1.281825, 1.566675, 4.229919], [4.130325, 1.281825, 3.827081], [1.566675, 4.415175, 4.229919], [4.415175, 4.130325, 3.827081], [-0.284858, 0.0, 6.04275], [3.133358, 2.8485, 6.04275], [0.0, 0.0, 0.0], [2.8485, 2.8485, 0.0], [0.0, 0.0, 4.0285], [2.8485, 2.8485, 4.0285], [2.8485, 0.0, 2.01425], [0.0, 2.8485, 2.01425], [2.8485, 0.0, 6.04275], [0.0, 2.8485, 6.04275]]}, "structure_after_relaxing_A": {"symbols": ["O", "O", "O", "O", "O", "O", "O", "O", "O", "O", "O", "O", "Sc", "Sc", "Sc", "Sc", "Bi", "Bi", "Bi", "Bi"], "cell": [[5.697, 0.0, 0.0], [0.0, 5.697, 0.0], [0.0, 0.0, 8.04404]], "positions": [[1.068985, 1.7568, 7.595729], [3.917485, 1.0917, 0.448311], [1.779515, 4.6053, 7.595729], [4.628015, 3.9402, 0.448311], [0.65418, 0.176827, 2.01101], [2.19432, 3.025327, 2.01101], [1.068985, 1.7568, 4.470331], [3.917485, 1.0917, 3.573709], [1.779515, 4.6053, 4.470331], [4.628015, 3.9402, 3.573709], [5.04282, -0.176827, 6.03303], [3.50268, 2.671673, 6.03303], [0.0, -0.0, -0.0], [2.8485, 2.8485, -0.0], [0.0, -0.0, 4.02202], [2.8485, 2.8485, 4.02202], [2.891847, -0.20082, 2.01101], [-0.043347, 2.64768, 2.01101], [2.805153, 0.20082, 6.03303], [0.043347, 3.04932, 6.03303]]}}, {"material": "Sr₀.₅Pb₀.₅SnO₃", "is_an_ordered_model_of_an_alloy": true, "strains_along_the_cell_vectors_in_the_plane_percent": [-0.77, -0.77], "principal_strains_in_the_plane_percent": [-0.77, -0.77], "strain_along_the_growth_percent": 0.73, "mean_bonds_A": {"Sn–O": 2.059}, "mean_B_O_B_angles_degrees": {"in the plane": 158.1, "across the plane": 160.3}, "electronic_permittivity_r2scan": 4.72, "share_of_exact_exchange": 0.212, "orbitals_of_the_edges_r2scan": {"valence": {"O 2s": 0.006, "O 2p": 0.739, "Sn 5p": 0.009, "Pb 6s": 0.241}, "conduction": {"O 2s": 0.149, "O 2p": 0.258, "Sn 5s": 0.532, "Sr 5s": 0.016, "Pb 6s": 0.042}}, "gap_eV": {"r²SCAN": 2.291, "HSE06": 2.942, "dielectric-dependent hybrid": 3.347, "that hybrid with spin–orbit coupling": 3.327}, "structure_before_relaxing_A": {"symbols": ["O", "O", "O", "O", "O", "O", "O", "O", "O", "O", "O", "O", "Sn", "Sn", "Sn", "Sn", "Sr", "Pb", "Sr", "Pb"], "cell": [[5.697, 0.0, 0.0], [0.0, 5.697, 0.0], [0.0, 0.0, 8.156566]], "positions": [[1.281825, 1.566675, -0.203914], [4.130325, 1.281825, 0.203914], [1.566675, 4.415175, -0.203914], [4.415175, 4.130325, 0.203914], [0.28485, 0.0, 2.039141], [2.56365, 2.8485, 2.039141], [1.281825, 1.566675, 4.282197], [4.130325, 1.281825, 3.874369], [1.566675, 4.415175, 4.282197], [4.415175, 4.130325, 3.874369], [-0.28485, 0.0, 6.117424], [3.13335, 2.8485, 6.117424], [0.0, 0.0, 0.0], [2.8485, 2.8485, 0.0], [0.0, 0.0, 4.078283], [2.8485, 2.8485, 4.078283], [2.8485, 0.0, 2.039141], [0.0, 2.8485, 2.039141], [2.8485, 0.0, 6.117424], [0.0, 2.8485, 6.117424]]}, "structure_after_relaxing_A": {"symbols": ["O", "O", "O", "O", "O", "O", "O", "O", "O", "O", "O", "O", "Sn", "Sn", "Sn", "Sn", "Sr", "Pb", "Sr", "Pb"], "cell": [[5.697, 0.0, 0.0], [0.0, 5.697, 0.0], [0.0, 0.0, 8.178159]], "positions": [[1.24444, 1.603197, 7.877993], [4.046712, 1.202441, 0.222963], [1.650288, 4.494559, 7.955196], [4.45256, 4.093803, 0.300167], [0.347842, 0.072178, 2.04454], [2.49557, 2.877293, 2.04454], [1.24444, 1.603197, 4.389246], [4.046712, 1.202441, 3.866117], [1.650288, 4.494559, 4.312043], [4.45256, 4.093803, 3.788913], [5.349158, -0.072178, 6.13362], [3.20143, 2.819707, 6.13362], [-0.0, -0.0, -0.0], [2.8485, 2.8485, -0.0], [-0.0, -0.0, 4.08908], [2.8485, 2.8485, 4.08908], [2.876798, -0.134447, 2.04454], [-0.01516, 2.744746, 2.04454], [2.820202, 0.134447, 6.13362], [0.01516, 2.952254, 6.13362]]}}], "superlattice": {"thicknesses_A": {"BiScO₃": 22.1, "Sr₀.₅Pb₀.₅SnO₃": 26.6}, "atoms_held": [1, 3, 6, 8, 11, 14, 17, 20, 23, 26, 29, 31, 34, 36, 39, 42, 45, 48, 51, 53, 56, 59, 63, 66, 70, 73, 76, 79, 82, 85, 89, 92, 95, 98, 102, 105, 108, 111, 115, 118], "structure_before_relaxing_A": {"symbols": ["O", "O", "O", "O", "O", "O", "O", "O", "O", "O", "O", "O", "O", "O", "O", "O", "O", "O", "O", "O", "O", "O", "O", "O", "O", "O", "O", "O", "O", "O", "O", "O", "O", "Sc", "Sc", "Sc", "Sc", "Sc", "Sc", "Sc", "Sc", "Sc", "Sc", "Sc", "Bi", "Bi", "Bi", "Bi", "Bi", "Bi", "Bi", "Bi", "Bi", "Bi", "Bi", "O", "O", "O", "O", "O", "O", "O", "O", "O", "O", "O", "O", "O", "O", "O", "O", "O", "O", "O", "O", "O", "O", "O", "O", "O", "O", "O", "O", "O", "O", "O", "O", "O", "O", "O", "O", "O", "O", "O", "Sn", "Sn", "Sn", "Sn", "Sn", "Sn", "Sn", "Sn", "Sn", "Sn", "Sn", "Sn", "Sn", "Sr", "Sr", "Sr", "Pb", "Pb", "Pb", "Sr", "Sr", "Sr", "Sr", "Pb", "Pb", "Pb"], "cell": [[5.697, 0.0, 0.0], [0.0, 5.697, 0.0], [0.0, 0.0, 48.700127]], "positions": [[1.068985, 1.7568, 48.251816], [1.068985, 1.7568, 7.595729], [1.068985, 1.7568, 15.639769], [3.917485, 1.0917, 8.492351], [3.917485, 1.0917, 16.536391], [1.779515, 4.6053, 48.251816], [1.779515, 4.6053, 7.595729], [1.779515, 4.6053, 15.639769], [4.628015, 3.9402, 8.492351], [4.628015, 3.9402, 16.536391], [0.65418, 0.176827, 2.01101], [0.65418, 0.176827, 10.05505], [0.65418, 0.176827, 18.09909], [2.19432, 3.025327, 2.01101], [2.19432, 3.025327, 10.05505], [2.19432, 3.025327, 18.09909], [1.068985, 1.7568, 4.470331], [1.068985, 1.7568, 12.514371], [1.068985, 1.7568, 20.558411], [3.917485, 1.0917, 3.573709], [3.917485, 1.0917, 11.617749], [3.917485, 1.0917, 19.661789], [1.779515, 4.6053, 4.470331], [1.779515, 4.6053, 12.514371], [1.779515, 4.6053, 20.558411], [4.628015, 3.9402, 3.573709], [4.628015, 3.9402, 11.617749], [4.628015, 3.9402, 19.661789], [5.04282, 5.520173, 6.03303], [5.04282, 5.520173, 14.07707], [3.50268, 2.671673, 6.03303], [3.50268, 2.671673, 14.07707], [3.50268, 2.671673, 22.12111], [0.0, 0.0, 0.0], [0.0, 0.0, 8.04404], [0.0, 0.0, 16.08808], [2.8485, 2.8485, 8.04404], [2.8485, 2.8485, 16.08808], [0.0, 0.0, 4.02202], [0.0, 0.0, 12.06606], [0.0, 0.0, 20.1101], [2.8485, 2.8485, 4.02202], [2.8485, 2.8485, 12.06606], [2.8485, 2.8485, 20.1101], [2.891847, 5.49618, 2.01101], [2.891847, 5.49618, 10.05505], [2.891847, 5.49618, 18.09909], [5.653653, 2.64768, 2.01101], [5.653653, 2.64768, 10.05505], [5.653653, 2.64768, 18.09909], [2.805153, 0.20082, 6.03303], [2.805153, 0.20082, 14.07707], [0.043347, 3.04932, 6.03303], [0.043347, 3.04932, 14.07707], [0.043347, 3.04932, 22.12111], [1.24444, 1.603197, 23.865483], [1.24444, 1.603197, 32.043642], [1.24444, 1.603197, 40.221801], [4.046712, 1.202441, 24.388612], [4.046712, 1.202441, 32.566771], [4.046712, 1.202441, 40.74493], [4.046712, 1.202441, 0.222963], [1.650288, 4.494559, 23.942686], [1.650288, 4.494559, 32.120845], [1.650288, 4.494559, 40.299004], [4.45256, 4.093803, 24.465816], [4.45256, 4.093803, 32.643975], [4.45256, 4.093803, 40.822134], [4.45256, 4.093803, 0.300167], [0.347842, 0.072178, 26.210189], [0.347842, 0.072178, 34.388348], [0.347842, 0.072178, 42.566507], [2.49557, 2.877293, 26.210189], [2.49557, 2.877293, 34.388348], [2.49557, 2.877293, 42.566507], [1.24444, 1.603197, 28.554895], [1.24444, 1.603197, 36.733054], [1.24444, 1.603197, 44.911213], [4.046712, 1.202441, 28.031766], [4.046712, 1.202441, 36.209925], [4.046712, 1.202441, 44.388084], [1.650288, 4.494559, 28.477692], [1.650288, 4.494559, 36.655851], [1.650288, 4.494559, 44.83401], [4.45256, 4.093803, 27.954562], [4.45256, 4.093803, 36.132721], [4.45256, 4.093803, 44.31088], [5.349158, 5.624822, 22.12111], [5.349158, 5.624822, 30.299269], [5.349158, 5.624822, 38.477428], [5.349158, 5.624822, 46.655587], [3.20143, 2.819707, 30.299269], [3.20143, 2.819707, 38.477428], [3.20143, 2.819707, 46.655587], [0.0, 0.0, 24.165649], [0.0, 0.0, 32.343808], [0.0, 0.0, 40.521967], [2.8485, 2.8485, 24.165649], [2.8485, 2.8485, 32.343808], [2.8485, 2.8485, 40.521967], [2.8485, 2.8485, -0.0], [0.0, 0.0, 28.254729], [0.0, 0.0, 36.432888], [0.0, 0.0, 44.611047], [2.8485, 2.8485, 28.254729], [2.8485, 2.8485, 36.432888], [2.8485, 2.8485, 44.611047], [2.876798, 5.562553, 26.210189], [2.876798, 5.562553, 34.388348], [2.876798, 5.562553, 42.566507], [5.68184, 2.744746, 26.210189], [5.68184, 2.744746, 34.388348], [5.68184, 2.744746, 42.566507], [2.820202, 0.134447, 22.12111], [2.820202, 0.134447, 30.299269], [2.820202, 0.134447, 38.477428], [2.820202, 0.134447, 46.655587], [0.01516, 2.952254, 30.299269], [0.01516, 2.952254, 38.477428], [0.01516, 2.952254, 46.655587]]}, "structure_after_relaxing_A": {"symbols": ["O", "O", "O", "O", "O", "O", "O", "O", "O", "O", "O", "O", "O", "O", "O", "O", "O", "O", "O", "O", "O", "O", "O", "O", "O", "O", "O", "O", "O", "O", "O", "O", "O", "Sc", "Sc", "Sc", "Sc", "Sc", "Sc", "Sc", "Sc", "Sc", "Sc", "Sc", "Bi", "Bi", "Bi", "Bi", "Bi", "Bi", "Bi", "Bi", "Bi", "Bi", "Bi", "O", "O", "O", "O", "O", "O", "O", "O", "O", "O", "O", "O", "O", "O", "O", "O", "O", "O", "O", "O", "O", "O", "O", "O", "O", "O", "O", "O", "O", "O", "O", "O", "O", "O", "O", "O", "O", "O", "O", "Sn", "Sn", "Sn", "Sn", "Sn", "Sn", "Sn", "Sn", "Sn", "Sn", "Sn", "Sn", "Sn", "Sr", "Sr", "Sr", "Pb", "Pb", "Pb", "Sr", "Sr", "Sr", "Sr", "Pb", "Pb", "Pb"], "cell": [[5.697, 0.0, 0.0], [0.0, 5.697, 0.0], [0.0, 0.0, 48.700127]], "positions": [[1.146654, 1.726498, 48.424643], [1.068985, 1.7568, 7.595729], [1.052843, 1.767152, 15.650234], [3.917485, 1.0917, 8.492351], [3.902037, 1.085201, 16.543846], [1.789634, 4.607761, 48.486633], [1.779515, 4.6053, 7.595729], [1.769176, 4.606917, 15.637324], [4.628015, 3.9402, 8.492351], [4.617641, 3.953618, 16.561502], [0.6065, 0.206675, 2.030758], [0.65418, 0.176827, 10.05505], [0.643505, 0.231535, 18.085382], [2.246765, 3.011084, 2.027467], [2.19432, 3.025327, 10.05505], [2.20953, 2.983593, 18.083709], [1.066087, 1.771673, 4.435139], [1.068985, 1.7568, 12.514371], [1.057233, 1.752336, 20.479105], [3.974293, 1.131281, 3.533661], [3.917485, 1.0917, 11.617749], [3.889596, 1.055626, 19.68922], [1.793358, 4.61146, 4.463669], [1.779515, 4.6053, 12.514371], [1.641291, 4.502734, 20.495634], [4.648155, 3.924249, 3.620357], [4.628015, 3.9402, 11.617749], [4.662282, 3.86866, 19.866058], [5.03646, 5.522173, 6.039769], [5.04282, 5.520173, 14.07707], [3.505386, 2.669802, 6.041052], [3.50268, 2.671673, 14.07707], [3.380029, 2.764699, 22.148924], [0.039128, -0.030408, -0.041618], [0.0, 0.0, 8.04404], [-0.012052, -0.007614, 16.079306], [2.8485, 2.8485, 8.04404], [2.858371, 2.863468, 16.091223], [-0.015238, -0.012405, 4.026766], [0.0, 0.0, 12.06606], [0.023459, 0.020386, 20.120138], [2.882395, 2.851965, 4.037465], [2.8485, 2.8485, 12.06606], [2.796505, 2.850428, 20.119031], [2.840981, 5.496594, 1.948138], [2.891847, 5.49618, 10.05505], [2.885288, 5.535211, 18.102133], [5.648068, 2.568297, 2.044291], [5.653653, 2.64768, 10.05505], [5.702152, 2.612306, 18.135108], [2.797724, 0.192801, 6.039953], [2.805153, 0.20082, 14.07707], [0.043698, 3.050075, 6.013671], [0.043347, 3.04932, 14.07707], [-0.009204, 3.182032, 21.944789], [1.235476, 1.623448, 23.769548], [1.24444, 1.603197, 32.043642], [1.246077, 1.601592, 40.222946], [4.043663, 1.204599, 24.465927], [4.046712, 1.202441, 32.566771], [4.051904, 1.210242, 40.747739], [3.948519, 1.171562, 0.401731], [1.629197, 4.473733, 23.878256], [1.650288, 4.494559, 32.120845], [1.647611, 4.495941, 40.294066], [4.44445, 4.110606, 24.51651], [4.45256, 4.093803, 32.643975], [4.448103, 4.09933, 40.821423], [4.506445, 3.997439, 0.448308], [0.387325, 0.059006, 26.209206], [0.347842, 0.072178, 34.388348], [0.351442, 0.074827, 42.569583], [2.479033, 2.89156, 26.207359], [2.49557, 2.877293, 34.388348], [2.485127, 2.884315, 42.560477], [1.262112, 1.589435, 28.575792], [1.24444, 1.603197, 36.733054], [1.256438, 1.601872, 44.914864], [4.061068, 1.211513, 28.024673], [4.046712, 1.202441, 36.209925], [4.055882, 1.227556, 44.354126], [1.646011, 4.485598, 28.492896], [1.650288, 4.494559, 36.655851], [1.649379, 4.493094, 44.843748], [4.448165, 4.10362, 27.947052], [4.45256, 4.093803, 36.132721], [4.429685, 4.113675, 44.291993], [5.272139, 5.516374, 22.16293], [5.347695, 5.626114, 30.299138], [5.349158, 5.624822, 38.477428], [5.344736, 5.700914, 46.639915], [3.205958, 2.821296, 30.29913], [3.20143, 2.819707, 38.477428], [3.224074, 2.774411, 46.669173], [-0.004031, 0.025935, 24.179322], [0.0, 0.0, 32.343808], [-0.000105, 0.000812, 40.521844], [2.858651, 2.846863, 24.164441], [2.8485, 2.8485, 32.343808], [2.845594, 2.851494, 40.519986], [2.814894, 2.86178, 0.004361], [0.008555, 0.003726, 28.254258], [0.0, 0.0, 36.432888], [-0.007579, -0.003545, 44.613674], [2.846884, 2.845253, 28.2526], [2.8485, 2.8485, 36.432888], [2.850776, 2.857433, 44.601579], [2.889307, 5.546463, 26.23274], [2.876798, 5.562553, 34.388348], [2.874117, 5.567751, 42.557239], [5.660312, 2.773608, 26.198265], [5.68184, 2.744746, 34.388348], [5.670659, 2.741431, 42.557527], [2.799065, 0.193504, 22.154703], [2.823017, 0.133111, 30.301404], [2.820202, 0.134447, 38.477428], [2.828681, 0.158614, 46.612165], [0.019657, 2.950779, 30.296673], [0.01516, 2.952254, 38.477428], [0.02765, 2.888144, 46.632452]]}}, "run_times": ["r²SCAN relaxation of a strained layer in the DFT code, 4 runs (20 atoms): 30 to 178 s each on 16 vCPUs (AMD EPYC, Intel Xeon).", "r²SCAN bands and permittivity of a strained layer in the DFT code, 2 runs (20 atoms): 56 to 154 s each on 16 vCPUs (AMD EPYC, Intel Xeon).", "r²SCAN, HSE06, dielectric-dependent hybrid and spin–orbit levels of a strained layer in the DFT code, 2 runs (20 atoms): 199 to 326 s each on 16 vCPUs (Intel Xeon).", "r²SCAN relaxation of the superlattice (120 atoms): 266 s on 16 vCPUs (Intel Xeon)."]}